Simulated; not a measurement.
{"formula": "MgSO4", "space_group": "Pnma", "property": "elastic stiffness", "method": {"name": "r²SCAN, from the stresses under strains of about 1% with the atoms relaxed, at 0 K", "program": "dft", "known_error": "In our tests of r²SCAN on semiconductors and insulators without moments, the bulk modulus was typically 6% from the measured one (167 crystals), and the shear modulus 4%, mostly too high (57)."}, "notes": ["The constants are the independent ones, in Voigt's notation, with x along a and y in the plane of a and b.", "The first three moduli are a polycrystal's, as Hill's means of Reuss's and Voigt's bounds, and they give the sound speeds and the Debye temperature. The hydrostatic bulk modulus is a single crystal's, in the limit of zero pressure. The minimum conductivity is Cahill's estimate of what vibrations alone would carry in the same solid fully disordered, at high temperature, and isn't the crystal's.", "An elastically stable crystal can still have unstable vibrations.", "The remaining notes are on the crystal's structure and ground state.", "A crystal with this formula and space group has been made, but this one began from another, predicted structure, and needn't have the same arrangement of atoms.", "The gap in r²SCAN is typically 20 to 30% too narrow, by our tests."], "structure": {"cell": {"a": 9.795, "b": 5.896, "c": 4.84}, "sites": [["Mg", "4c", 0.2207, 0.25, 0.0626], ["S", "4c", 0.4048, 0.25, 0.6209], ["O", "4c", 0.0511, 0.25, 0.8241], ["O", "4c", 0.3796, 0.25, 0.3237], ["O", "8d", 0.1632, 0.5515, 0.2575]], "relaxed_in": "r²SCAN", "starting_structure": "a calculated one from the Alexandria database"}, "values": {"bulk_modulus_GPa": 38.0, "shear_modulus_GPa": 37.4, "young_modulus_GPa": 84.4, "poisson_ratio": 0.13, "elastically_stable": true, "elastic_constants_GPa": {"C11": 91.8, "C12": 0.9, "C13": 22.2, "C22": 106, "C23": 7.1, "C33": 83.8, "C44": 28.0, "C55": 35.7, "C66": 43.7}, "density_g_per_cm3": 2.86, "hydrostatic_bulk_modulus_GPa": 38.0, "bulk_modulus_bounds_GPa": [38.0, 38.0], "shear_modulus_bounds_GPa": [36.5, 38.2], "universal_anisotropy_index": 0.23, "bulk_over_shear_modulus": 1.02, "young_moduli_along_x_y_z_GPa": [85.9, 105, 78.0], "linear_compressibilities_along_x_y_z_per_TPa": [8.66, 8.8, 8.89], "longitudinal_sound_speed_km_per_s": 5.54, "transverse_sound_speed_km_per_s": 3.61, "mean_sound_speed_km_per_s": 3.96, "debye_temperature_K": 520, "minimum_lattice_thermal_conductivity_W_per_m_K": 1.4}, "measured": ["Measured on MgSO4 (Cmcm): bulk modulus 64.11 GPa (neutron powder diffraction to 6.4 GPa at room temperature).", "Measured on MgSO4 (orthorhombic): density 2.93 g/cm³ (observed density).", "Measured on MgSO4 (orthorhombic): density 2.93 g/cm³.", "Measured on MgSO4 (orthorhombic): density 2.908 g/cm³ (calculated crystallographic density)."], "ground_state": {"method": "r²SCAN", "program": "dft", "energy_above_hull_meV_per_atom": 10, "magnetic_order": "none"}, "notes_on_the_results": {"notes": ["The remaining notes are on the crystal's structure and ground state.", "The crystal lies 10 meV per atom above another structure of this formula, a measured one (COD 2300128) in space group Cmcm."]}, "run_times": {"this_property": ["r²SCAN relaxation in a fixed cell for the elastic constants, 7 runs (24 atoms, 90 k-points): from 9 s to 20 s (both of those: 5 steps) on 16 vCPUs (AMD EPYC), summing to 1.8 min."]}}